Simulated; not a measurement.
{"formula": "Ba8Zn2Ga", "space_group": "C2/m", "property": "magnetic ground state among collinear orders", "method": {"name": "r²SCAN", "program": "dft", "known_error": "On metals with no moment on V to Ni or in an f shell in our tests, it told rightly whether a magnet has a net moment or is an antiferromagnet in 4 of 7, gave moments to 7 of 18 that have no magnetic order, and made weak magnets' moments several times too large. Its competing phases and elements may have used any of our builds. Put on one zero, their energies agreed within 0.13 meV per atom in nine of ten, but about one magnetic run in fifty ended in another state."}, "notes": ["The moments are spins alone, and a site's is that within a sphere whose radius is about 0.4 of its atom's shortest bond.", "A label such as Ba1 counts that element's sites, in the structure's order.", "r²SCAN can give a metal moments that are too large, or that the real one lacks, and can choose the wrong order."], "caution": "Some of these results are doubtful; see the notes after them.", "values": {"magnetic_order": "ferromagnetic", "kind_of_order_is_decided_in_this_method": true, "net_moment_μB_per_formula_unit": 0.26, "magnetisation_T": 0.006, "site_moments_μB": {"Ba1": -0.08, "Ba2": 0.04, "Ba4": -0.05, "Zn": 0.14, "Ga": 0.31}, "spin_polarisation_at_fermi_level_percent": -26, "list_of_orders": [{"order": "parallel spins", "energy_meV_per_magnetic_atom": 0}, {"order": "spins opposed in half of the Ga–Ga pairs at 5.94 Å, all at 8.15 Å and 1/4 at 10.92 Å", "energy_meV_per_magnetic_atom": 19.6}, {"order": "spins opposed in none of the Ga–Ga pairs at 5.94 Å, none at 8.15 Å and all at 10.92 Å", "energy_meV_per_magnetic_atom": 21}, {"order": "spins opposed in none of the Ga–Ga pairs at 5.94 Å, all at 8.15 Å and none at 10.92 Å", "energy_meV_per_magnetic_atom": 35}]}, "structure": {"cell": {"a": 21.022, "b": 5.938, "c": 8.155, "beta": 105.05}, "sites": [["Ba", "4i", 0.0904, 0, 0.4298], ["Ba", "4i", 0.1654, 0, 0.9625], ["Ba", "4i", 0.2935, 0, 0.6721], ["Ba", "4i", 0.4622, 0, 0.1917], ["Zn", "4i", 0.3079, 0, 0.2789], ["Ga", "2a", 0, 0, 0]], "relaxed_in": "r²SCAN", "starting_structure": "a calculated one from the Alexandria database"}, "ground_state": {"method": "r²SCAN", "program": "dft", "energy_above_hull_meV_per_atom": 46}, "notes_on_the_results": {"notes": ["By their coarse meshes of k-points, the list's energies can be several meV off.", "The polarisation is averaged over about 0.1 eV, and is negative since it favours the minority spin.", "This is the lowest state found from eight collinear starts. The list's distances and energies, per Ga, are from rougher runs with fewer k-points, on the structure relaxed from parallel spins. With the two compared states relaxed and with the full k-points, the best other state of short period (spins opposed in none of the pairs at 5.94 Å, none at 8.15 Å and all at 10.92 Å) lies 8.3 meV per Ga higher. An order that turns over less often, as with two layers up and two down, or unevenly, as with one spin in four, lies closer to parallel spins, at +7.6 meV per Ga with the full k-points, but isn't counted as the best other state. The list leaves out further states, from +36 up."]}}